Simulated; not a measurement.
{"formula": "Y3CuSnS7", "space_group": "P6_3", "property": "spontaneous polarisation and its reversal", "method": {"name": "r²SCAN, by the Berry phase along a path from a relaxed non-polar structure, at 0 K", "program": "The DFT code, with our own scripts for that structure, the path, the branch and the barrier", "known_error": "The error of these figures isn't known, since our tests against measurement counted no such run."}, "notes": ["Of five far references that were found, DFT was given only the two that a learned potential, PET-OMat, chose after relaxing each itself. No value here is the potential's.", "References were sought only in the crystal's primitive cell. An antipolar order that needs a larger cell wasn't tried, and could lie far lower, even below the crystal.", "The search can miss a real ferroelectric, as in our tests it did NaNO₂, which reverses by turning its groups.", "Where a cation has a lone pair, as Pb, Bi and Sn can, r²SCAN can greatly overstate the polar distortion, as it did in PbTiO₃ and Sn₂P₂S₆.", "The values leave out spin–orbit coupling.", "The remaining notes are on the crystal's structure and ground state.", "r²SCAN puts Cu's and Ag's filled d levels too high, so such a compound's gap is typically 0.6 to 1.1 eV too narrow, and can close."], "caution": "Some of these results are doubtful; see the notes after them.", "values": {"spontaneous_polarisation_μC_per_cm2": null, "switching_barrier_upper_bound_meV_per_atom": null, "polar_well_depth_upper_bound_meV_per_atom": null, "ideal_switching_field_upper_bound_MV_per_cm": null}, "structure": {"cell": {"a": 9.736, "c": 6.259}, "sites": [["Y", "6c", 0.1526, 0.3602, 0], ["Cu", "2a", 0, 0, 0.3847], ["Sn", "2b", "1/3", "2/3", 0.5648], ["S", "2b", "1/3", "2/3", 0.184], ["S", "6c", 0.0831, 0.5612, 0.7449], ["S", "6c", 0.1161, 0.2607, 0.4173]], "relaxed_in": "r²SCAN", "starting_structure": "a calculated one from the Materials Project"}, "ground_state": {"method": "r²SCAN", "program": "dft", "energy_above_hull_meV_per_atom": 15, "magnetic_order": "none"}, "notes_on_the_results": {"notes": ["This run failed a check, so its figures are only in these notes, as calculated, and aren't given as values. The route that was found is so long and so high that it says little of the crystal's own polarisation.", "The polarisation came out as 37.2 μC/cm², along +c. The polarisation is the change from the reference, a non-polar structure halfway to the reversed crystal, on the one branch that the Berry phase follows over 11 points of a path from there to the crystal, which are interpolated and not relaxed. It is the charge that this route carries, and one that moves other atoms, or turns whole molecules, can give another size or the opposite sign.", "Relaxed with its symmetry held, the reference has space group P-1, and came out 182 meV per atom above the crystal.", "With its own axes and origin, it has a = 6.567 Å, b = 9.611 Å, c = 9.623 Å, alpha = 115.81°, beta = 98.13° and gamma = 95.78°, with Y at 2i (0.2171, 0.1092, 0.8211), Y at 2i (0.3102, 0.6217, 0.3016), Y at 2i (0.348, 0.1967, 0.2673), Cu at 2i (0.3078, 0.0117, 0.5015), Sn at 2i (0.199, 0.722, 0.9404), S at 1a (0, 0, 0), S at 1c (0, 0.5, 0), S at 1d (0.5, 0, 0), S at 1h (0.5, 0.5, 0.5), S at 2i (0.0471, 0.3844, 0.3086), S at 2i (0.2156, 0.8773, 0.2379), S at 2i (0.2769, 0.2536, 0.6416), S at 2i (0.2771, 0.8374, 0.5938) and S at 2i (0.4532, 0.3579, 0.0857).", "From the reference to the crystal, the crystal's sites move along the polarisation by Y +0.29, Cu −0.43, Sn +0.70, S1 +0.18, S2 +0.16 and S3 −0.22 Å, measured from the mean of the S atoms. The largest shift in any direction is 1.59 Å, of Sn.", "Barrier to reversal: at most 228 meV per atom, at 50% of the way from the crystal to the reference. The points between the two are interpolated and not relaxed, so the hump may be far smaller or absent on a better path, and another route could be easier. Without the hump, the barrier would be the reference's own height.", "Ideal switching field: at most 148 MV/cm, from the path's steepest slope of the energy against the polarisation, with the whole crystal turning over at once. Real crystals switch at far lower fields, by moving the walls between domains, if they don't break down first.", "The path has a gap at every point that was calculated, and the reference's is 0.35 eV.", "Another reference, in space group P6_3/mmc, lies 229 meV per atom above the crystal. It gives no polarisation, since it has no gap, or one under 0.15 eV, in r²SCAN (whose gaps are usually too narrow).", "The search found only far references, which take a large shear, or a shift of over 1.2 Å for some atom or 0.56 Å as a root mean square. A real crystal may well not switch by so long a route."]}, "run_times": {"this_property": ["The learned potential PET-OMat, screening of polarisation-switching paths (24 atoms, 5 paths): 24 s on 4 vCPUs (Intel Xeon).", "r²SCAN relaxation, 4 runs (24 atoms): from 9 s (36 k-points, 8 steps) to 60 s (24 k-points, 14 steps) on 16 vCPUs, summing to 1.7 min.", "r²SCAN single point, 2 runs (24 atoms): 24 s (225 k-points) and 49 s (80 k-points) on 16 vCPUs (Intel Xeon).", "r²SCAN single point with band energies, 2 runs (24 atoms, 45 k-points): 32 s (bands at 7 k-points) and 37 s (bands at 154 k-points) on 16 vCPUs (Intel Xeon).", "r²SCAN single point with Berry-phase polarisation, 10 runs (24 atoms, 80 k-points): 13 to 60 s each on 16 vCPUs, summing to 5.9 min.", "r²SCAN single point with Berry-phase polarisation (24 atoms, 80 k-points): 35 s on 4 vCPUs (Intel Xeon).", "Together these used 2.7 vCPU-hours."]}}